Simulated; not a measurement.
{"molecule": "WSF4", "what": "The cross section and rate for the ionisation of tetrafluorosulfidotungsten by electrons, with its polarisability, in the gas", "formula": "F4SW", "about": "Each species is calculated as one molecule in vacuum, in its lowest form found. Molecules are chosen to fill series, and some have never been made.", "series": ["The ions of WSFₙ, in the gas"], "method": {"structure": "The lowest form found of the neutral, a singlet, from starts that the learned potential OrbMol-v2 proposed. It was relaxed in ωB97X-D3(BJ), in PySCF.", "cross_section": "The binary-encounter-Bethe (BEB) model of Kim and Rudd (Phys. Rev. A 50, 3954), a formula with no fitted constant, on the binding and kinetic energies of Hartree–Fock orbitals from PySCF 2.15.1. Those are in def2-TZVP. The level with the largest share (96%) of the orbital that ωB97X-D3(BJ)'s ion lacks is moved to ωB97M-V's vertical ionisation energy, as is any that lies above that, and the others keep Hartree–Fock's energies, which are often too deep. The rates depend strongly on those levels, so they're rougher than the peak. It's the total over all the ions that a collision gives, but leaves out excitation followed by autoionisation. Orbitals of like energies are listed together. Atoms beyond Ne have that basis uncontracted, and SBKJC core potentials, after Huo and Kim (Chem. Phys. Lett. 319, 576). Ionisation from those cores is left out.", "on_G₀W₀'s_levels": "The same sum, on ωB97X-D3(BJ)'s orbitals in that basis, with their binding energies from PySCF's G₀W₀ (density-fitted, by analytic continuation), and with no level moved. Each estimates a band of the photoelectron spectrum, without spin–orbit coupling, though beyond about 20 eV a real band often breaks up into satellites. Levels that DFT puts deeper than 40 eV only keep DFT's energies, and are marked so. A level's make-up is Löwdin's, in the free atoms' orbitals.", "dipole_and_polarisability": "ωB97M-V without its VV10 term, in PySCF, with all electrons in x2c-TZVPPall and diffuse functions. The polarisability is the electronic part alone, from the dipole in small static fields."}, "checks_against_measurements": ["On 1 measured peak cross section of a transition metal's compound, BEB on Hartree–Fock's levels is off by 0.30 Å² (2.0%), but that is too few to judge. BEB on G₀W₀'s levels is off by 9.7%.", "The rates, and the cross sections away from the peak, aren't checked.", "On 23 measured first photoelectron bands of transition metals' compounds (mostly closed shells), G₀W₀ is off by a mean of 0.25 eV (2.6%) and at most 0.7 eV, which passes the limit of 5% that was set beforehand. Their deeper levels aren't checked.", "On 16 measured polarisabilities (of hydrides, halides, three metallocenes and OsO4), ωB97M-V is off by a mean of 0.31 Å³ (3.6%), which passes the limit of 6% that was set beforehand, as do its trends. It had no case like this one, so this counts as unchecked."], "vertical_ionisation_energy_eV": {"ωB97M-V": 11.67, "PBE0-D3(BJ)": 11.63, "r²SCAN-D4": 11.49, "B2GP-PLYP-D3(BJ)": 11.85, "CCSD(T)": 11.9}, "Hartree–Fock_orbitals_[binding_eV,kinetic_eV,electrons]": [[12.5, 28.8, 4, "moved to the ionisation energy"], [14.6, 29.9, 2], [17.4, 91.3, 2], [18.1, 86.7, 6], [18.6, 83.0, 4], [19.2, 77.3, 2], [19.9, 74.7, 4], [20.7, 74.3, 4], [21.2, 77.8, 2], [26.6, 16.1, 2], [42.9, 108.3, 4], [43.9, 104.2, 4], [60.0, 50.4, 6], [100.4, 37.0, 2], [716.4, 1013.4, 8]], "BEB_cross_section_Å²": {"12 eV": 0.0616, "15 eV": 0.671, "20 eV": 1.95, "30 eV": 5.08, "50 eV": 8.28, "70 eV": 9.5, "100 eV": 9.95, "200 eV": 8.83, "500 eV": 5.71, "1000 eV": 3.6}, "its_peak": {"eV": 102, "Å²": 9.95}, "BEB_rate_coefficient_for_Maxwellian_electrons_m³_per_s": {"kT = 2 eV": {"value": 9.1e-17, "with_the_methods'_highest_and_lowest_ionisation_energies": [8e-17, 1e-16]}, "kT = 3 eV": {"value": 9.4e-16, "with_the_methods'_highest_and_lowest_ionisation_energies": [8.7e-16, 1e-15]}, "kT = 5 eV": {"value": 7.7e-15, "with_the_methods'_highest_and_lowest_ionisation_energies": [7.3e-15, 8e-15]}, "kT = 10 eV": {"value": 5e-14, "with_the_methods'_highest_and_lowest_ionisation_energies": [4.8e-14, 5.1e-14]}}, "on_G₀W₀'s_levels": {"G₀W₀_levels_[binding_eV,kinetic_eV,electrons,make-up]": [[11.8, 33.9, 4, "68% S 3p"], [13.4, 32.1, 2, "65% S 3p"], [14.7, 93.9, 2, "100% F 2p"], [15.5, 88.1, 6, "99% F 2p"], [15.9, 84.3, 4, "96% F 2p"], [16.5, 75.7, 2, "89% F 2p"], [17.1, 72.0, 4, "73% F 2p, 23% W 5d"], [17.8, 67.5, 2, "75% F 2p, 24% W 5d"], [17.8, 78.7, 2, "82% F 2p"], [18.3, 78.8, 2, "75% F 2p"], [22.3, 15.8, 2, "81% S 3s"], [36.8, 108.8, 6, "92% F 2s"], [37.4, 103.6, 2, "85% F 2s"], [53.6, 50.1, 6, "96% W 5p", "DFT's"], [89.3, 37.4, 2, "97% W 5s", "DFT's"], [674.6, 1012.9, 8, "100% F 1s", "DFT's"]], "BEB_cross_section_Å²": {"12 eV": 0.0265, "15 eV": 0.655, "20 eV": 2.71, "30 eV": 6.49, "50 eV": 10.1, "70 eV": 11.4, "100 eV": 11.9, "200 eV": 10.4, "500 eV": 6.64, "1000 eV": 4.17}, "its_peak": {"eV": 98, "Å²": 11.9}, "BEB_rate_coefficient_for_Maxwellian_electrons_m³_per_s": {"kT = 2 eV": 9.6e-17, "kT = 3 eV": 1.1e-15, "kT = 5 eV": 9.6e-15, "kT = 10 eV": 6.2e-14}, "agreement": "Its first level, at 11.84 eV, is 1% above ωB97M-V's vertical ionisation energy without its spin–orbit shift. Its peak is 19% above that on Hartree–Fock's levels, and its rate at kT = 3 eV is 18% above theirs."}, "in_ωB97M-V": {"dipole_moment_D": 1.11, "mean_polarisability_Å³": 9.04}, "atoms_in_ωB97X-D3(BJ)_Å": "W 0.000 0.000 0.000; S -1.577 -0.036 -1.351; F -0.538 -1.050 1.425; F -0.325 1.440 1.116; F 1.088 -1.423 -0.462; F 1.299 1.068 -0.772", "run_times": ["ωB97X-D3(BJ) relaxations of a neutral species, with its vibrations, and its single points in four functionals and with spin–orbit coupling, and its ions at that structure, its Hartree–Fock orbitals and its dipole in small fields, in PySCF (6 atoms): 680 s on 8 vCPUs (AMD EPYC).", "ωB97X-D3(BJ) single points of a neutral and its cation, with the neutral's Hartree–Fock orbitals and G0W0 levels, in PySCF (6 atoms): 68 s on 4 vCPUs (Intel Xeon)."]}